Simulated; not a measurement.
{"material": "amorphous SiO₂/largely crystalline HfO₂ with an oxide layer of 75% Ti and 25% Te", "family": "dipole layers between amorphous silica and largely crystalline hafnia", "design": {"dopant": "Ti", "codopant": "Te", "share": 25}, "added_cations_1e14_per_cm2": {"Te": 1.81, "Ti": 5.44}, "method": "Learned potentials made this structure. NEP89 quenched the two films, and PET-MAD relaxed them, and then, with every mass set to 25 u, melted the middle of the stack at 5000 K, held it at 3200 K for 4.5 ps, cooled it to 1400 K in 9 ps and then to 100 K, and relaxed it. r²SCAN at 500 eV (PAW, Γ point, dipole correction) then relaxed it for up to 12 steps, towards 0.12 eV/Å. Atoms tagged 0 stayed where the potentials put them, and those tagged 2 moved as one body. The undoped stacks' and crystalline oxides' values were calculated beforehand in the DFT code, with the same PAW files. A threshold shift is the vacuum step of a blank, which is the same stack with a layer of HfO₂, less this stack's.", "check_against_measurements": "This method missed its check: for six elements, differences between mean shifts were 0.32 V off, where 0.25 was allowed and predicting no change gives 0.44. That supports a large change's direction, and not its size. The other quantities are unchecked. No measured shift was compared for Te. Measured with Ti alone, in other stacks: about +0.25 V for 1 nm of its oxide (Maeng et al., Applied Physics Letters 96, 082905, 2010).", "limits": "There is no silicon channel, gate metal or fixed charge, and the layer was put at the interface by hand. The potentials have no explicit long-range electrostatics. PET-MAD's energies favour large dipoles more than r²SCAN's do, so it probably exaggerates differences between layers. The slab's free faces can set its gap. The melt's height is fixed by an assumed volume for each oxide, which the added thickness mostly repeats.", "note": "This is one small glass. Its step scatters from glass to glass by 0.6 to 1.2 V, depending on the layer, so only the mean of many is a prediction. A state's shares are as the DFT code divides it among the atoms, and another division would give other shares.", "zero_of_the_shifts": "The blank only adds HfO₂ to HfO₂, which should shift nothing, yet its vacuum step lies 0.26 ± 0.05 V from that of the stack with no layer, for an unknown cause. So the zero of these shifts is unsure by about that much, and those from the blank were mostly more negative than the measured ones.", "threshold_shift_of_all_cells_V": {"mean": -0.373, "standard_error": 0.063, "cells": 126, "mean_from_the_stack_with_no_layer": -0.104}, "r2SCAN": {"vacuum_step_hafnia_less_silica_eV": -0.903, "slab_gap_eV": 2.985, "highest_filled_state_shares": {"O": 0.95, "Si": 0.0, "Hf": 0.05, "Ti": 0.0, "Te": 0.0}, "lowest_empty_state_shares": {"O": 0.22, "Si": 0.01, "Hf": 0.01, "Ti": 0.69, "Te": 0.06}, "threshold_shift_V": -0.373, "largest_force_left_eV_per_angstrom": 1.499, "dopants": {"Te": {"effective_coordination_number": 3.38, "oxygen_bond_angstrom": 1.945, "share_of_its_oxygens_on_Si": 0.0, "share_of_its_oxygens_on_Hf": 0.57}, "Ti": {"effective_coordination_number": 4.45, "oxygen_bond_angstrom": 1.867, "share_of_its_oxygens_on_Si": 0.36, "share_of_its_oxygens_on_Hf": 0.52}}, "Si_O_Si_bridges": 43, "oxygens_on_one_Si": 10, "O_O_bonds": 0}, "structure_from_the_learned_potentials": {"cell_angstrom": [10.5, 10.5, 29.0], "elements": "O O O O O O Si O Si Si Si O O O O O Si Si Si O O O O O O Si Si Si O O O Si O O O O Si O O O O Si O O O O Si Si O O Si Si O O Si O O O O O Si Si Si Si O O O Si O O O Si O O Hf O O Hf Hf Hf O O O Hf O O O O Hf O O O Hf O O Hf O O O O Hf O Hf O O Hf O O O O O O Hf Hf Hf O Hf Hf O O O Hf Hf O Hf O O O Hf O Hf O O O O O O O O Hf Hf O O Hf O O O Ti O O O O O O O O Te O O Ti Ti Te Ti Ti O O Ti O", "tags": "010001100100101110101101100111011110100001101111011100001100000110101010222211121121122122122121222111221222211122111111122211121211212121222211111111111111111111111111", "positions_angstrom": [[2.609, 7.785, 8.138], [6.775, 7.12, 12.165], [5.663, 5.964, 8.355], [4.306, 8.141, 6.19], [8.296, 1.01, 6.027], [7.154, 0.503, 16.048], [7.063, 3.348, 12.927], [8.242, 5.737, 7.35], [5.286, 4.387, 8.289], [9.619, 4.424, 11.564], [10.488, 8.053, 6.304], [6.395, 3.799, 7.28], [3.479, 2.985, 11.511], [2.153, 3.563, 5.57], [4.902, 4.116, 9.844], [1.208, 9.768, 9.354], [3.452, 4.334, 10.621], [8.825, 5.439, 5.864], [1.295, 8.191, 8.981], [3.838, 4.085, 7.627], [4.829, 1.014, 10.19], [3.303, 5.751, 11.42], [0.274, 1.742, 5.86], [9.605, 0.406, 10.581], [0.482, 9.765, 15.817], [6.728, 1.001, 6.357], [0.624, 3.317, 6.104], [3.846, 1.629, 14.297], [7.71, 6.898, 9.64], [8.768, 8.586, 11.319], [6.477, 1.127, 7.985], [5.794, 0.213, 9.152], [8.434, 3.47, 12.088], [7.03, 10.098, 10.024], [2.403, 8.209, 14.889], [6.797, 8.0, 7.374], [0.836, 3.472, 9.239], [1.538, 8.068, 5.786], [9.853, 0.628, 8.054], [2.889, 5.972, 6.115], [6.051, 10.086, 5.933], [2.33, 7.049, 11.704], [1.054, 1.896, 9.571], [4.785, 4.361, 5.21], [9.252, 4.845, 14.89], [2.14, 4.292, 9.69], [4.688, 1.902, 11.545], [0.201, 0.534, 9.41], [9.567, 6.902, 5.566], [10.043, 4.024, 10.056], [8.278, 10.126, 11.081], [8.073, 7.133, 11.185], [9.976, 4.324, 5.534], [4.895, 9.647, 8.255], [7.15, 6.618, 8.167], [6.222, 2.207, 5.373], [3.134, 0.301, 15.003], [1.436, 7.395, 10.382], [7.487, 4.775, 5.101], [0.604, 3.731, 7.658], [3.409, 4.463, 6.093], [5.507, 8.925, 6.936], [6.265, 3.812, 5.659], [6.326, 6.375, 13.542], [3.252, 8.307, 12.258], [0.049, 7.833, 7.956], [7.237, 2.452, 14.282], [2.859, 7.511, 6.555], [9.099, 5.976, 11.653], [9.984, 9.557, 5.955], [6.085, 2.601, 11.889], [9.77, 0.587, 6.447], [8.908, 3.586, 21.885], [1.915, 8.838, 21.892], [7.158, 10.251, 22.37], [3.658, 1.192, 23.899], [10.469, 2.427, 19.77], [5.578, 8.847, 19.749], [1.669, 3.384, 19.795], [5.41, 2.338, 23.473], [5.32, 9.174, 15.165], [3.573, 4.484, 20.183], [3.664, 8.883, 23.85], [2.003, 0.09, 19.523], [5.028, 1.78, 15.414], [1.911, 6.116, 22.082], [7.161, 6.442, 23.894], [8.54, 4.846, 18.009], [7.16, 5.001, 22.369], [1.911, 3.588, 21.888], [10.052, 7.519, 19.334], [5.413, 3.584, 21.886], [3.66, 10.25, 22.374], [7.502, 4.919, 20.345], [8.91, 8.835, 21.888], [6.671, 2.53, 16.514], [0.162, 6.442, 23.897], [5.409, 0.864, 22.085], [7.16, 1.193, 23.895], [2.998, 1.857, 19.658], [7.204, 8.684, 16.116], [0.26, 5.024, 20.038], [8.909, 2.339, 23.47], [3.662, 3.633, 23.844], [8.574, 9.473, 17.743], [1.912, 7.587, 23.474], [1.911, 0.865, 22.084], [0.16, 1.193, 23.897], [3.662, 6.44, 23.895], [5.829, 9.294, 17.747], [1.93, 2.213, 16.45], [2.171, 6.885, 18.711], [0.16, 10.252, 22.373], [3.661, 5.001, 22.369], [8.68, 3.357, 19.589], [8.487, 9.381, 14.768], [5.178, 2.803, 19.764], [4.8, 0.102, 16.673], [7.036, 2.359, 20.006], [3.123, 3.048, 14.313], [7.216, 6.874, 14.816], [5.411, 7.588, 23.47], [1.91, 2.338, 23.472], [0.16, 8.884, 23.848], [6.917, 5.996, 18.835], [3.036, 10.259, 17.643], [5.564, 4.349, 18.592], [8.91, 0.862, 22.082], [3.709, 5.53, 18.417], [5.409, 8.836, 21.886], [8.875, 9.038, 19.768], [7.122, 10.092, 20.25], [5.411, 6.113, 22.08], [0.162, 10.075, 20.267], [7.158, 8.884, 23.845], [5.025, 6.974, 18.953], [7.16, 3.635, 23.847], [7.308, 7.651, 19.879], [0.157, 3.635, 23.844], [0.16, 5.003, 22.37], [8.911, 7.588, 23.473], [8.911, 6.114, 22.083], [7.638, 7.039, 17.199], [9.351, 0.595, 16.936], [10.218, 7.203, 14.964], [6.711, 4.453, 16.091], [0.345, 4.347, 12.603], [3.955, 8.387, 13.989], [1.235, 6.848, 12.91], [3.946, 4.924, 16.527], [6.438, 4.79, 13.295], [3.763, 9.836, 20.191], [1.467, 5.077, 15.261], [4.793, 6.812, 13.892], [8.393, 2.217, 17.651], [9.561, 1.312, 15.04], [0.442, 6.159, 18.439], [7.864, 0.314, 12.472], [1.962, 4.304, 18.023], [0.268, 5.497, 14.048], [8.104, 5.509, 16.097], [0.604, 8.645, 14.219], [8.115, 0.651, 14.263], [1.802, 0.468, 16.433], [4.3, 1.006, 12.864], [0.624, 0.542, 17.94], [2.609, 3.897, 15.93], [5.352, 1.709, 17.911]]}, "structure_after_r2SCAN": {"cell_angstrom": [10.5, 10.5, 29.0], "elements": "O O O O O O Si O Si Si Si O O O O O Si Si Si O O O O O O Si Si Si O O O Si O O O O Si O O O O Si O O O O Si Si O O Si Si O O Si O O O O O Si Si Si Si O O O Si O O O Si O O Hf O O Hf Hf Hf O O O Hf O O O O Hf O O O Hf O O Hf O O O O Hf O Hf O O Hf O O O O O O Hf Hf Hf O Hf Hf O O O Hf Hf O Hf O O O Hf O Hf O O O O O O O O Hf Hf O O Hf O O O Ti O O O O O O O O Te O O Ti Ti Te Ti Ti O O Ti O", "tags": "010001100100101110101101100111011110100001101111011100001100000110101010222211121121122122122121222111221222211122111111122211121211212121222211111111111111111111111111", "positions_angstrom": [[2.609, 7.785, 8.138], [6.598, 6.773, 12.019], [5.663, 5.964, 8.355], [4.306, 8.141, 6.19], [8.296, 1.01, 6.027], [7.15, 0.087, 15.938], [7.079, 3.067, 12.955], [8.242, 5.737, 7.35], [5.286, 4.387, 8.289], [9.547, 4.24, 11.502], [10.488, 8.053, 6.304], [6.395, 3.799, 7.28], [3.496, 2.853, 11.497], [2.153, 3.563, 5.57], [4.92, 4.026, 9.823], [1.199, 9.723, 9.379], [3.455, 4.178, 10.58], [8.825, 5.439, 5.864], [1.293, 8.152, 8.99], [3.838, 4.085, 7.627], [4.79, 1.024, 10.059], [3.347, 5.613, 11.333], [0.274, 1.742, 5.86], [9.554, 0.197, 10.582], [0.351, 9.212, 15.699], [6.728, 1.001, 6.357], [0.624, 3.317, 6.104], [3.869, 1.014, 14.115], [7.76, 6.831, 9.623], [8.587, 8.436, 11.465], [6.477, 1.127, 7.985], [5.811, 0.191, 9.135], [8.39, 3.268, 12.043], [6.982, 10.049, 10.072], [2.24, 7.766, 14.866], [6.797, 8.0, 7.374], [0.776, 3.406, 9.234], [1.538, 8.068, 5.786], [9.853, 0.628, 8.054], [2.889, 5.972, 6.115], [6.051, 10.086, 5.933], [2.32, 6.838, 11.652], [0.955, 1.84, 9.634], [4.785, 4.361, 5.21], [9.419, 4.293, 14.669], [2.113, 4.157, 9.697], [4.658, 1.725, 11.504], [0.147, 0.456, 9.435], [9.567, 6.902, 5.566], [9.936, 3.972, 9.961], [8.208, 10.002, 11.164], [7.999, 6.956, 11.2], [9.976, 4.324, 5.534], [4.895, 9.647, 8.255], [7.15, 6.618, 8.167], [6.222, 2.207, 5.373], [3.292, -0.409, 14.746], [1.427, 7.3, 10.363], [7.487, 4.775, 5.101], [0.604, 3.731, 7.658], [3.409, 4.463, 6.093], [5.507, 8.925, 6.936], [6.265, 3.812, 5.659], [6.188, 6.071, 13.415], [3.2, 8.072, 12.302], [0.049, 7.833, 7.956], [7.29, 2.28, 14.367], [2.859, 7.511, 6.555], [9.025, 5.791, 11.69], [9.984, 9.557, 5.955], [6.055, 2.362, 11.95], [9.77, 0.587, 6.447], [9.039, 2.847, 21.626], [2.046, 8.098, 21.633], [7.289, 9.512, 22.112], [3.789, 0.452, 23.64], [10.452, 1.77, 19.06], [5.748, 8.018, 19.478], [1.748, 2.59, 19.506], [5.541, 1.599, 23.214], [5.464, 8.651, 15.018], [3.774, 3.688, 19.877], [3.795, 8.143, 23.592], [2.18, -0.795, 19.298], [5.023, 1.263, 15.231], [2.042, 5.376, 21.824], [7.292, 5.703, 23.636], [9.06, 4.386, 18.12], [7.291, 4.262, 22.11], [2.042, 2.849, 21.629], [10.352, 6.895, 19.099], [5.544, 2.845, 21.628], [3.79, 9.511, 22.115], [7.374, 4.258, 20.066], [9.041, 8.096, 21.63], [6.388, 2.426, 16.487], [0.292, 5.703, 23.638], [5.54, 0.125, 21.826], [7.291, 0.454, 23.636], [3.007, 1.026, 19.462], [7.426, 8.381, 15.993], [0.511, 4.311, 19.88], [9.04, 1.6, 23.211], [3.792, 2.894, 23.586], [8.748, 9.236, 17.636], [2.043, 6.848, 23.216], [2.042, 0.126, 21.825], [0.29, 0.454, 23.638], [3.793, 5.701, 23.636], [5.992, 8.706, 17.566], [2.044, 1.388, 16.209], [2.386, 6.029, 18.481], [0.291, 9.513, 22.114], [3.792, 4.262, 22.11], [8.704, 2.784, 19.431], [8.587, 9.018, 14.525], [5.364, 2.001, 19.624], [4.94, -0.458, 16.496], [7.196, 1.57, 19.911], [2.977, 2.329, 14.089], [7.248, 6.598, 14.572], [5.542, 6.848, 23.212], [2.041, 1.599, 23.214], [0.29, 8.144, 23.589], [7.203, 5.258, 18.331], [3.193, 9.441, 17.398], [5.861, 3.409, 18.266], [9.041, 0.123, 21.824], [3.872, 4.724, 18.159], [5.54, 8.097, 21.627], [9.018, 8.318, 19.509], [7.231, 9.303, 20.027], [5.542, 5.374, 21.821], [0.271, 9.399, 20.038], [7.289, 8.145, 23.586], [5.255, 6.161, 18.494], [7.291, 2.896, 23.588], [7.515, 6.907, 19.458], [0.288, 2.896, 23.585], [0.291, 4.264, 22.111], [9.042, 6.848, 23.215], [9.042, 5.375, 21.824], [8.217, 6.717, 16.939], [9.479, 0.499, 17.162], [10.15, 6.619, 14.851], [7.033, 4.464, 16.402], [0.361, 4.005, 12.407], [3.85, 8.044, 14.031], [1.246, 6.444, 12.812], [4.266, 3.71, 16.338], [6.412, 4.487, 13.364], [3.969, 9.05, 19.943], [1.674, 4.54, 15.135], [4.68, 6.422, 13.865], [8.118, 1.972, 17.488], [9.646, 0.969, 15.237], [0.527, 5.41, 18.228], [7.863, 0.238, 12.547], [2.115, 3.505, 17.774], [0.474, 5.008, 13.934], [8.314, 5.454, 15.531], [0.398, 8.175, 14.126], [8.177, 0.398, 14.391], [1.892, -0.382, 16.243], [4.307, 0.6, 12.622], [0.888, -0.204, 17.787], [2.638, 3.106, 15.755], [5.363, 1.051, 17.778]]}, "run_times": ["melt and quench of 2 cells with the learned potential PET-MAD, 64 runs (168 atoms): 2,744 to 5,994 s each on 4 vCPUs (AMD EPYC, Intel Xeon).", "r²SCAN relaxation, 128 runs (168 atoms): 97 to 1,153 s each on 16 vCPUs (AMD EPYC, Intel Xeon).", "HSE06 single point, 4 runs (168 atoms): 422 to 689 s each on 16 vCPUs (AMD EPYC, Intel Xeon)."]}